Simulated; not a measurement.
{"material": "SrRu2As2", "space_group": "I4/mmm (139)", "method": "Plane-wave PAW DFT in our DFT code, on a perfect, fully ordered crystal, which may really be disordered, or stable only at another pressure or temperature. The main method, r²SCAN, relaxed it at 0 K within its space group, and searched its primitive cell for a lower electronic or magnetic state. Its Fermi surface is in r²SCAN, PBEsol, LAK (the meta-GGA of Lebeda, Aschebrock and Kümmel), HSE06 and r²SCAN with spin–orbit coupling, all from that structure and any moments, with no further search. Spin–orbit coupling is left out unless it's named. The interpolated bands were cut into sheets at a row of energies, for a thermal mean at 295 K, and Chambers's formula was summed over the electrons' semiclassical orbits on them, without magnetic breakdown. Except in any section on phonons, the scattering isn't calculated. Every state is assumed to have either the same mean free path λ or the same relaxation time, whose size then cancels from the weak-field Hall coefficient.", "definitions": "The Hall tensor R is that of E = (R B) × J, and is negative for electrons. Its mean is a third of its trace. The Hall density is 1/|eR|, from that mean, and counts the carriers only for a single round pocket. ρλ is the resistivity times an equal path, and its mean is that of the mean conductivity. The Hall mobility is the size of the mean R over the mean resistivity, so in an anisotropic metal it mixes directions. It's left out where the anisotropy is extreme, or puts it above the mobility for every choice of axes. The ballistic conductance is per area of the named plane. x lies along a, y in the plane of a and b, and z at right angles to both.", "tests": "Our tests, as shares of a Hall tensor's largest component (or of 0.5e-10 m³/C, if that is more), for assumed scattering: in the main method, finer meshes and sheets moved about 4,000 metals' tensors at 0 K by a median 0.3%, about one in 100 by over 10%, and the worst by 56%. Our own sum over the triangles stands in for the orbits where the usual sheets failed, where ρλ differs over tenfold between directions, or where the tensors at 0 and 295 K lie very far apart. In PBEsol, VASP with BoltzTraP2 repeated 131 cells of up to 8 atoms within a median 2.5% for equal paths and 5% for equal times, though a tenth were over about 20% off, and the worst 73%. The finer settings moved the mean transverse magnetoresistance at 100 T nm by a median 0.3% of itself and up to 20%, where it's over 0.001%. HSE06's k-mesh is twice as coarse as the others', and neither it nor the phonons' meshes were tested.", "lab_check": "Our Hall coefficients missed their lab check, which was fixed beforehand for equal paths. In 15 nonmagnetic compounds at room temperature, two of them silicides and none an aluminide, the main method's differed from the measured ones by a median 59%, with one sign wrong, and 5 of 14 elements' signs were wrong too. For equal times the compounds' differed by 57%, with no sign wrong. With the phonons' own scattering they differed by 39%, with no sign wrong, in the 14 that gave a value. Most of the measurements are of films or were read off figures, and three doubtful ones were left out. Other studies of three of our worst misses, which we looked for only afterwards, differ from those used by up to tenfold and lie nearer to ours, so these figures may overstate our errors up to twofold.", "series": ["Crystals in I4/mmm with 2 As, 2 Ru and 1 X in the primitive cell: Hall coefficients", "Crystals in I4/mmm with 2 As, 1 Sr and 2 X in the primitive cell: Hall coefficients", "Crystals in I4/mmm with 2 Ru, 1 Sr and 2 X in the primitive cell: Hall coefficients"], "doubts": ["Some of these results are doubtful; see the notes after them."], "with_the_phonons'_scattering": "Its phonons weren't calculated, so its stability is unchecked too.", "Hall_coefficient_at_295_K_for_assumed_scattering_1e-10_m3_C": {"r²SCAN": {"equal_mean_free_paths": {"field along a": 4.8, "field along c": -6.14, "mean": 1.16}, "equal_relaxation_times": {"field along a": 4.67, "field along c": -10.0, "mean": -0.233}}, "PBEsol": {"equal_mean_free_paths": {"field along a": 4.58, "field along c": -6.73, "mean": 0.805}, "equal_relaxation_times": {"field along a": 4.59, "field along c": -10.3, "mean": -0.375}}, "LAK": {"equal_mean_free_paths": {"field along a": 4.79, "field along c": -5.43, "mean": 1.38}, "equal_relaxation_times": {"field along a": 4.73, "field along c": -9.2, "mean": 0.084}}, "HSE06": {"equal_mean_free_paths": {"field along a": 4.57, "field along c": -11.3, "mean": -0.73}, "equal_relaxation_times": {"field along a": 4.56, "field along c": -12.8, "mean": -1.23}}, "r²SCAN with spin–orbit coupling": {"equal_mean_free_paths": {"field along a": 4.78, "field along c": -6.35, "mean": 1.07}, "equal_relaxation_times": {"field along a": 4.52, "field along c": -10.4, "mean": -0.444}}}, "its_mean_for_equal_paths": {"sign": "The methods disagree on its sign.", "range_across_methods_1e-10_m3_C": 2.11, "as_percent_of_their_mean_size": 210.0, "equal_times_give_the_opposite_sign_in": ["r²SCAN", "PBEsol", "r²SCAN with spin–orbit coupling"]}, "from_that_mean": {"LAK": {"sign": "as of holes", "Hall_density_1e22_per_cm3": 4.52, "Hall_density_per_atom": 0.898, "Hall_mobility_for_each_nm_of_path_cm2_V_s": 0.614}}, "by_band_in_r²SCAN_for_equal_paths": {"about": "The bands near the Fermi level, upwards in energy, but for those with next to no part. Two that a screw axis sticks together on a face of the zone count as one.", "bands": [{"percent_of_the_conductivity": 0.9, "part_of_the_mean_Hall_coefficient_1e-10_m3_C": 0.474}, {"percent_of_the_conductivity": 4.8, "part_of_the_mean_Hall_coefficient_1e-10_m3_C": 1.09}, {"percent_of_the_conductivity": 43.7, "part_of_the_mean_Hall_coefficient_1e-10_m3_C": 3.35}, {"percent_of_the_conductivity": 32.0, "part_of_the_mean_Hall_coefficient_1e-10_m3_C": -1.92}, {"percent_of_the_conductivity": 18.5, "part_of_the_mean_Hall_coefficient_1e-10_m3_C": -1.84}]}, "magnetoresistance": {"about": "The rise of the resistivity in a field, in % and to no finer than 0.001, for equal paths. It depends only on the field times the path. A mean is over fields and currents along x, y and z. These values have no lab check.", "transverse_mean": {"r²SCAN": {"100 T nm": 0.46, "1000 T nm": 18.0}, "PBEsol": {"100 T nm": 0.47, "1000 T nm": 19.0}, "LAK": {"100 T nm": 0.45, "1000 T nm": 18.0}, "HSE06": {"100 T nm": 0.36, "1000 T nm": 15.0}, "r²SCAN with spin–orbit coupling": {"100 T nm": 0.42, "1000 T nm": 18.0}}, "longitudinal_mean": {"r²SCAN": {"100 T nm": 0.076, "1000 T nm": 2.0}, "PBEsol": {"100 T nm": 0.083, "1000 T nm": 2.2}, "LAK": {"100 T nm": 0.077, "1000 T nm": 2.0}, "HSE06": {"100 T nm": 0.089, "1000 T nm": 2.5}, "r²SCAN with spin–orbit coupling": {"100 T nm": 0.071, "1000 T nm": 2.1}}, "in_r²SCAN_at_100_T_nm": {"field along x": {"current along x": 0.075, "current along y": 0.21, "current along z": 0.48}, "field along y": {"current along x": 0.21, "current along y": 0.075, "current along z": 0.48}, "field along z": {"current along x": 0.68, "current along y": 0.68, "current along z": 0.079}}}, "Fermi_surface": {"r²SCAN": {"rho_lambda_1e-16_ohm_m2": {"along a": 22.7, "along c": 23.6, "mean": 23.0}, "mean_speed_1e5_m_s": 5.57, "ballistic_conductance_1e15_S_m2": {"(001)": 0.296, "(100)": 0.325, "(110)": 0.315, "(101)": 0.333, "(111)": 0.318}}, "PBEsol": {"rho_lambda_1e-16_ohm_m2": {"along a": 23.3, "along c": 22.6, "mean": 23.0}, "mean_speed_1e5_m_s": 5.2, "ballistic_conductance_1e15_S_m2": {"(001)": 0.307, "(100)": 0.321, "(110)": 0.309, "(101)": 0.33, "(111)": 0.314}}, "LAK": {"rho_lambda_1e-16_ohm_m2": {"along a": 21.9, "along c": 23.8, "mean": 22.5}, "mean_speed_1e5_m_s": 5.71, "ballistic_conductance_1e15_S_m2": {"(001)": 0.298, "(100)": 0.336, "(110)": 0.327, "(101)": 0.342, "(111)": 0.328}}, "HSE06": {"rho_lambda_1e-16_ohm_m2": {"along a": 25.2, "along c": 23.4, "mean": 24.6}, "mean_speed_1e5_m_s": 6.89, "ballistic_conductance_1e15_S_m2": {"(001)": 0.29, "(100)": 0.294, "(110)": 0.29, "(101)": 0.306, "(111)": 0.296}}, "r²SCAN with spin–orbit coupling": {"rho_lambda_1e-16_ohm_m2": {"along a": 22.6, "along c": 23.7, "mean": 23.0}, "mean_speed_1e5_m_s": 5.52, "ballistic_conductance_1e15_S_m2": {"(001)": 0.297, "(100)": 0.327, "(110)": 0.317, "(101)": 0.333, "(111)": 0.319}}}, "at_0_K": {"Hall_coefficient_1e-10_m3_C": {"r²SCAN": {"equal_mean_free_paths": {"field along a": 4.86, "field along c": -6.2, "mean": 1.18}, "equal_relaxation_times": {"field along a": 4.71, "field along c": -10.1, "mean": -0.226}}}, "largest_change_of_a_component_with_finer_meshes_and_sheets_in_r²SCAN": {"equal_mean_free_paths": {"1e-10_m3_C": 0.008, "percent_of_the_largest_component": 0.1}, "equal_relaxation_times": {"1e-10_m3_C": 0.006, "percent_of_the_largest_component": 0.1}}}, "copper_calculated_likewise": {"Hall_coefficient_at_295_K_1e-10_m3_C": {"with_the_phonons'_scattering": {"r²SCAN": -0.399, "PBEsol": -0.389, "RPBE": -0.477}, "equal_mean_free_paths": {"r²SCAN": -0.357, "PBEsol": -0.358, "LAK": -0.35, "HSE06": -0.375}, "equal_relaxation_times": {"r²SCAN": -0.452, "PBEsol": -0.453, "LAK": -0.444, "HSE06": -0.472}}, "transverse_magnetoresistance_at_100_T_nm_percent": {"r²SCAN": 0.027, "PBEsol": 0.027, "LAK": 0.027, "HSE06": 0.028}}, "structure_in_r²SCAN": {"conventional_cell": {"lengths_A": [4.1674, 4.1674, 11.4362], "angles_deg": [90.0, 90.0, 90.0]}, "primitive_vectors_A": [[-2.0837, 2.0837, 5.7181], [2.0837, -2.0837, 5.7181], [2.0837, 2.0837, -5.7181]], "fractional_sites": [["Sr", 0.0, 0.0, 0.0], ["Ru", 0.75, 0.25, 0.5], ["Ru", 0.25, 0.75, 0.5], ["As", 0.3566, 0.3566, 0.0], ["As", 0.6434, 0.6434, 0.0]]}, "notes_on_the_results": {"doubts": ["The mean Hall coefficient's sign depends on the scattering: r²SCAN's for equal paths is the opposite of that for equal times, and so may be wrong.", "In r²SCAN its bands' parts of the mean Hall coefficient for equal paths nearly cancel, so unequal scattering could change even its sign."]}, "run_times": ["r²SCAN relaxation of the crystal, with a search for lower electronic states, in our DFT code (5 atoms): 813 s on 32 vCPUs (Intel Xeon).", "r²SCAN Fermi sheets at 295 K, with their orbits in a magnetic field, in our DFT code (5 atoms): 62 s on 16 vCPUs (Intel Xeon).", "r²SCAN Fermi sheets at 0 K, with their orbits in a magnetic field, in our DFT code, 2 runs (5 atoms): 12 to 113 s each on 16 vCPUs (AMD EPYC, Intel Xeon).", "PBEsol Fermi sheets at 295 K, with their orbits in a magnetic field, in our DFT code (5 atoms): 114 s on 16 vCPUs (Intel Xeon).", "LAK Fermi sheets at 295 K, with their orbits in a magnetic field, in our DFT code (5 atoms): 65 s on 16 vCPUs (Intel Xeon).", "HSE06 Fermi sheets at 295 K, with their orbits in a magnetic field, in our DFT code (5 atoms): 103 s on 16 vCPUs (Intel Xeon).", "r²SCAN with spin–orbit coupling Fermi sheets at 295 K, with their orbits in a magnetic field, in our DFT code (5 atoms): 140 s on 16 vCPUs (AMD EPYC 9755)."]}